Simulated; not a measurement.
{"formula": "CsSrBr2Cl", "space_group": "P4/mmm", "property": "band gap", "method": {"name": "HSE06, without phonons or spin–orbit coupling, but for the values that name the coupling", "program": "dft"}, "values": {"band_gap_eV": 5.62, "gap_type": "indirect", "valence_top_at": "A", "conduction_bottom_at": "Γ", "least_direct_gap_eV": 5.86, "least_direct_gap_at": "Γ", "band_gap_with_spin_orbit_eV": 5.54}, "structure": {"cell": {"a": 5.93, "c": 5.596}, "sites": [["Cs", "1a", 0, 0, 0], ["Sr", "1d", 0.5, 0.5, 0.5], ["Br", "2e", 0, 0.5, 0.5], ["Cl", "1c", 0.5, 0.5, 0]], "relaxed_in": "r²SCAN+rVV10", "starting_structure": "a calculated one from the Open Quantum Materials Database"}, "ground_state": {"method": "r²SCAN+rVV10", "program": "dft", "energy_above_hull_meV_per_atom": 54, "band_gap_eV": 5.04, "magnetic_order": "none"}, "notes_on_the_results": {"notes": ["The gap with spin–orbit coupling is HSE06's, less the 0.08 eV that the coupling takes from the gap in r²SCAN on this structure.", "The remaining notes are on the crystal's structure and ground state.", "The crystal's relaxation began in space group P4mm with 5 atoms in the primitive cell, and ended within 0.03 Å of the higher symmetry of space group P4/mmm."], "on_the_method": {"known_error": "In our tests on ten ionic halides to which it gave 4 to 6 eV, HSE06 was 1.1 to 2.6 eV narrower than the measured band gap."}}, "run_times": {"this_property": ["HSE06 single point with band energies (5 atoms, 36 k-points, bands at 4 k-points): 9 s on 16 vCPUs (Intel Xeon).", "r²SCAN single point, 2 runs (5 atoms): 7 s (48 k-points) and 11 s (200 k-points) on 4 vCPUs (Intel Xeon).", "r²SCAN single point with band energies, 2 runs (5 atoms, 48 k-points): 8 s (bands at 6 k-points) and 19 s (bands at 55 k-points) on 4 vCPUs (Intel Xeon).", "r²SCAN+SOC single point with band energies (5 atoms, 48 k-points, with a search for the band edges over many further k-points): 9 s on 16 vCPUs (Intel Xeon).", "Together these used 7.8 vCPU-minutes.", "Of these, the runs added for a study of the band edges with spin–orbit coupling (methods run: r²SCAN, r²SCAN+SOC) used 5.4 vCPU-minutes.", "A calculation may also rest on runs that weren't added for it."]}}